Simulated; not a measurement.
{"formula": "Na4YbSi2Te6", "space_group": "C2", "property": "Bader charges", "method": {"name": "r²SCAN+rVV10, with Bader's analysis of the density", "program": "our DFT code", "known_error": "In our tests on over 100 crystals, our DFT code's and VASP's mean charges of an element differed by 0.01 e in the median, and by about 0.3 e at most, in perchlorates, where our DFT code's match a calculation with all the electrons."}, "notes": ["A Bader charge is not an oxidation state: in a salt it's usually smaller, and in an alloy it also counts how the atoms share the space.", "Our own script averages the atoms' charges, and gives any maximum of the density on a bond between two like atoms of a non-metal or metalloid to those atoms.", "The values leave out spin–orbit coupling.", "The remaining notes are on the crystal's structure and ground state.", "r²SCAN binds trivalent Yb too weakly, by about 0.6 eV for each Yb atom beyond its usual error, and divalent YbCl₂ by 0.4, in our tests against measurement.", "r²SCAN puts ytterbium's filled 4f states too high, so the real gap may be much wider than r²SCAN's.", "The ground state's two gaps alone don't show whether spin–orbit coupling has inverted the bands.", "With spin–orbit coupling a gap in r²SCAN+rVV10 is usually too narrow, unless the bands are inverted, so it needn't be nearer the real one than the gap without."], "structure": {"cell": {"a": 7.52, "b": 13.005, "c": 8.313, "beta": 107.5}, "sites": [["Na", "2a", 0, 0, 0], ["Na", "2a", 0, 0.3244, 0], ["Na", "2a", 0, 0.6612, 0], ["Na", "2b", 0, 0.1619, 0.5], ["Yb", "2b", 0, 0.4944, 0.5], ["Si", "4c", 0.0486, 0.8289, 0.6477], ["Te", "4c", 0.2321, 0.6656, 0.7403], ["Te", "4c", 0.2399, 0.8337, 0.2585], ["Te", "4c", 0.2481, 0.9862, 0.7414]], "relaxed_in": "r²SCAN+rVV10", "starting_structure": "a guess, made by putting other elements into another crystal's structure, and relaxing or resizing it with learned potentials"}, "values": {"mean_charges_e": {"Na": 0.85, "Yb": 1.47, "Si": 0.75, "Te": -1.06}, "mean_basin_volumes_Å3": {"Na": 10.3, "Yb": 18.3, "Si": 16.1, "Te": 49.3}}, "ground_state": {"method": "r²SCAN+rVV10", "program": "our DFT code", "energy_above_hull_meV_per_atom": 0, "magnetic_order": "none"}, "run_times": {"this_property": ["Our DFT code, r²SCAN+rVV10 single point with Bader charges (13 atoms, 100 k-points): 18 s on 16 vCPUs (AMD EPYC)."]}}